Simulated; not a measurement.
{"formula": "RuSbS", "space_group": "P2_1/c", "property": "point defect", "of": {"defect": "Sb vacancy"}, "method": {"name": "HSE06 supercell at one k-point, with the atoms held where r²SCAN left them after a search in PBEsol, and corrected for its size, with a higher spin's energy counted from its closed shell's by a second code", "program": "VASP 6.6.1, with our DFT code for the band gap and the permittivities, our DFT code for the energy of a higher spin against its closed shell, and pydefect 0.10.1 for the correction", "known_error": "This sort of defect wasn't checked systematically, but donors' levels deeper than 0.1 eV were 0.3 eV from measured ones on average, and anion vacancies' 0.5 eV. None of those checks against measurement had a state whose energy was counted from its closed shell's by a second code, as one is here."}, "notes": ["Charges from +3 to −3 were calculated, in a supercell of 72 atoms whose images lie 11.7 Å apart. There, at one mean-value k-point, away from Γ, VASP relaxed 24 defect structures with PBEsol, and then, with r²SCAN, the best at each charge that the defect held. A relaxation stops, often at its first step in the second functional, once it is predicted to gain under 4 meV more in the first or 8 meV in the second, and that gain is counted. One that runs out of steps may have up to 50 meV left. The size correction (after Kumagai and Oba) uses a static permittivity of 26 to 28 by axis.", "VASP then ran HSE06 on six of the defect's structures and on the perfect cell, with the atoms held. Those are the states that were stable in r²SCAN or might become so, and the hybrid hasn't tested any other charge. The valence-band top is the perfect cell's highest level, moved by r²SCAN's step from its k-point to the true top, and the gap of 1.5 eV is HSE06's by our DFT code. These values leave out spin–orbit coupling, which hardly changes the ground state's gap."], "caution": "Some of these results are doubtful; see the notes after them.", "structure": {"cell": {"a": 6.221, "b": 6.158, "c": 6.232, "beta": 111.59}, "sites": [["Ru", "4e", 0.204, 0.0124, 0.1974], ["Sb", "4e", 0.3506, 0.6287, 0.1291], ["S", "4e", 0.1471, 0.1321, 0.8204]], "relaxed_in": "r²SCAN", "starting_structure": "a calculated one from the Materials Project"}, "values": {"host_band_gap_eV": 1.54, "stable_charges": [2, 1, -1, -2], "further_charges_may_be_stable": true, "transition_levels": [{"charges": "+2/+1", "above_valence_band_eV": 0.24, "below_conduction_band_eV": 1.3}, {"charges": "+1/-1", "above_valence_band_eV": 0.5, "below_conduction_band_eV": 1.04}, {"charges": "-1/-2", "above_valence_band_eV": 1.13, "below_conduction_band_eV": 0.42}]}, "ground_state": {"method": "r²SCAN", "program": "our DFT code", "energy_above_hull_meV_per_atom": 0, "magnetic_order": "none"}, "notes_on_the_results": {"notes": ["A carrier is widely spread in the hybrid. In so small a cell its exchange with itself and the size correction then make its level too deep, so that isn't settled.", "A charge of +3 isn't counted, since its last carriers are probably the band's own, which only so small a cell holds near the defect.", "As the Fermi level rises through the gap, the defect's charge seems to go from +3 to +2, then +1, then −1, then −2. (+3/+2) isn't settled, and came out 0.05 eV above the valence-band top and 1.50 eV below the conduction-band bottom. (+2/+1) lies 0.24 eV above the valence-band top and 1.30 eV below the conduction-band bottom. (+1/−1) lies 0.50 eV above the valence-band top and 1.04 eV below the conduction-band bottom. It takes more than one electron at once, but there the charge 0 lies 0.03 eV higher, so near that a negative U isn't shown. (−1/−2) lies 1.13 eV above the valence-band top and 0.42 eV below the conduction-band bottom.", "Counting from the valence-band top, the study from r²SCAN's energies, in the same gap, has (+2/0) at 0.38 eV; (0/−1) at 0.55 eV; (−1/−2) at 1.07 eV.", "At a charge of +1, with two unpaired electrons and 55% of the atoms' spin on two Ru and one S, its nearest S (at first 2.59 Å away) moves about 0.1 Å outwards, and its 3 nearest Ru (at first 2.62 to 2.67 Å away) move about 0.05 Å outwards. At a charge of +2, with one unpaired electron and 52% of the atoms' spin on one Ru, its nearest S (at first 2.59 Å away) moves about 0.25 Å outwards, and its 3 nearest Ru (at first 2.62 to 2.67 Å away) move about 0.05 Å outwards. At a charge of −1, with two unpaired electrons and 66% of the atoms' spin on two Ru, its nearest S (at first 2.59 Å away) moves about 0.15 Å inwards, and its 3 nearest Ru (at first 2.62 to 2.67 Å away) move about 0.1 Å outwards. At a charge of +3, its nearest S (at first 2.59 Å away) moves about 0.25 Å outwards, and its 3 nearest Ru (at first 2.62 to 2.67 Å away) move about 0.05 Å outwards. At a charge of −2, with one unpaired electron and 63% of the atoms' spin on two Ru, its nearest S (at first 2.59 Å away) moves about 0.15 Å inwards, and its 3 nearest Ru (at first 2.62 to 2.67 Å away) move about 0.1 Å outwards.", "Where a closed shell's last filled and first empty orbitals lay close in energy and were at least partly localised, our DFT code relaxed it in r²SCAN both without spin and as a triplet. For the charge of +1, where they lay 0.18 eV apart, the triplet was then relaxed in VASP too, and there it lies 0.38 eV lower than the closed shell once the spread carriers have moved with the band edges (0.03 eV lower before), and so takes its place. For the charge of −1, where they lay 0.39 eV apart, the triplet was then relaxed in VASP too, and there it lies 0.04 eV higher than the closed shell. So the spin at −1 is unsure in r²SCAN. Our DFT code then ran HSE06 on both spins, each held at its own structure in r²SCAN. The higher spin's energy is VASP's for the closed shell plus our DFT code's difference, and its atoms' spins are our DFT code's, by Hirshfeld's partition. In HSE06 the triplet at +1 is 0.21 eV lower than the closed shell, and takes its place. In HSE06 the triplet at −1 is 0.15 eV lower than the closed shell, and takes its place. No state with opposed spins and no net moment was sought.", "At a charge of +3 a carrier has a wide orbital, which in so small a cell gains up to 0.10 eV too much by exchange with itself, so it may be bound that much less.", "This method has missed carriers that trap themselves on low-spin Co in its oxides, so it may miss one on Ru here, and a level near a band edge may in truth be deeper. That near the valence-band top, and at so high a charge, (+3/+2) and (+2/+1) may not lie in the gap at all, given the error of the correction for the cell's size.", "Each charge's spin was chosen at a k-point that splits degenerate levels, and in PBEsol unless another came close there or a triplet was run as above, so a higher one may be the true one.", "In r²SCAN another spin lay about as low at a charge of 0. The hybrid wasn't run with that spin, so such a charge may be more stable than it seems here.", "The remaining notes are on the crystal's structure and ground state.", "Without spin–orbit coupling, a narrow gap in r²SCAN of a compound of Sb, Te, Hg or Tl can be too wide as well as too narrow."]}, "run_times": {"this_property": ["Our DFT code, r²SCAN single point (12 atoms, 40 k-points): 8 s on 4 vCPUs (Intel Xeon).", "Our DFT code, HSE06 single point with band energies (12 atoms, 72 k-points, bands at 6 k-points): 2.6 min on 16 vCPUs (Intel Xeon).", "Our DFT code, r²SCAN single point with band energies (12 atoms, 96 k-points, bands at 4 k-points): 9 s on 4 vCPUs (Intel Xeon).", "Our DFT code, r²SCAN DFPT Γ-point phonons, permittivity and Born charges with their ground state (12 atoms, 5×5×5 k-mesh, further k-points of its own for the field's response): 84 s on 16 vCPUs (AMD EPYC).", "pydefect, finite-size charge corrections, 39 runs: 1 to 4 s each on 4 vCPUs, summing to 91 s.", "Our DFT code, r²SCAN relaxation of a supercell's atoms, to compare its spins, 4 runs (71 atoms, 1 k-point): from 2.1 min (3 steps) to 6.2 min (spin-polarised, 5 steps) on 4 vCPUs (Intel Xeon), summing to 17 min.", "Our DFT code, HSE06 single point of a supercell, to compare its spins, 4 runs (71 atoms, 1 k-point): from 2.5 min to 5.7 min (spin-polarised) on 4 vCPUs (Intel Xeon), summing to 16 min.", "Its runs, timed or not, include those on the perfect crystal, and the semilocal search for the defect's structures."]}}